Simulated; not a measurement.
{"formula": "SrGeMoO5", "space_group": "C2/c", "property": "magnetic ground state among collinear orders", "method": {"name": "r²SCAN+U (U = 2.7 eV on Mo)", "program": "dft", "known_error": "On oxides and halides with a U in our tests, it told rightly whether a magnet has a net moment or is an antiferromagnet in 158 of 184, missed measured ordered moments by 0.3 μB on average, and gave an order to 10 of 11 that really have none. Its competing phases and elements may have used any of our builds. Put on one zero, their energies agreed within 0.13 meV per atom in nine of ten, but about one magnetic run in fifty ended in another state."}, "notes": ["The moments are spins alone, and a site's is that within a sphere whose radius is about 0.4 of its atom's shortest bond. That holds only a third to three quarters of a 4d or 5d ion's spin.", "A label such as O1 counts that element's sites, in the structure's order.", "The gap in r²SCAN+U may be too narrow, but a U on Mo or W can also open a gap in a crystal that is really a metal."], "caution": "Some of these results are doubtful; see the notes after them.", "structure": {"cell": {"a": 6.908, "b": 9.26, "c": 7.365, "beta": 114.06}, "sites": [["Sr", "4e", 0, 0.3316, 0.25], ["Ge", "4e", 0, 0.6861, 0.25], ["Mo", "4a", 0, 0, 0], ["O", "4e", 0, 0.0599, 0.25], ["O", "8f", 0.1027, 0.2111, 0.609], ["O", "8f", 0.188, 0.4335, 0.9153]], "relaxed_in": "r²SCAN+U (U = 2.7 eV on Mo)", "starting_structure": "a calculated one from the Alexandria database"}, "values": {"magnetic_order": "antiferromagnetic", "kind_of_order_is_decided_in_this_method": true, "net_moment_μB_per_formula_unit": 0.0, "site_moments_μB": {"Mo": [1.08, -1.08], "O1": [0.08, -0.08]}, "list_of_orders": [{"order": "the ground state's order (spins opposed in none of the Mo–Mo pairs at 3.68 Å and all at 5.77 Å)", "energy_meV_per_magnetic_atom": -3.7}, {"order": "spins opposed in none of the Mo–Mo pairs at 3.68 Å and half at 5.77 Å", "energy_meV_per_magnetic_atom": -1.6}, {"order": "parallel spins", "energy_meV_per_magnetic_atom": 0}, {"order": "spins opposed in half of the Mo–Mo pairs at 3.68 Å and all at 5.77 Å", "energy_meV_per_magnetic_atom": 47}, {"order": "spins opposed in all of the Mo–Mo pairs at 3.68 Å and all at 5.77 Å", "energy_meV_per_magnetic_atom": 109}]}, "ground_state": {"method": "r²SCAN+U", "program": "dft", "energy_above_hull_meV_per_atom": 0}, "notes_on_the_results": {"notes": ["By their coarse meshes of k-points, the list's energies can be several meV off.", "In a separate calculation of its elastic constants at 0 K, a strain lowered the structure's energy, so it came out mechanically unstable. These values are for it undistorted.", "Spins are parallel out to 3.68 Å, and opposed in all of the Mo–Mo pairs at 5.78 Å and in all at 6.05 Å. The spins form alternating (010) layers, 4.6 Å apart. The pairs that O bridges at over 140° are Mo–O–Mo at 3.68 Å (146°), all parallel.", "This is the lowest state found from ten collinear starts. The list's distances and energies, per Mo, are from rougher runs with fewer k-points, on the structure relaxed from parallel spins. With the two compared states relaxed and with the full k-points, this state lies 3.8 meV per Mo below parallel spins. The list leaves out further states, from +49 up.", "The electrons with a U may settle in several states, and this is the lowest that a search found in this cell."]}}